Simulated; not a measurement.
{"formula": "BaAg2SiO4", "space_group": "I-42m", "property": "relaxed structure and formation energy", "method": {"name": "r²SCAN", "program": "dft", "known_error": "On oxides and halides in our tests, it missed measured formation enthalpies by 0.07 eV per atom and volumes by 1% on average. Its competing phases and elements may have used any of our builds. Put on one zero, their energies agreed within 0.13 meV per atom in nine of ten, but about one magnetic run in fifty ended in another state."}, "notes": ["A learned potential took the relaxation's first steps, and DFT finished it. No distortion of lower symmetry was looked for, except any that an order of spins or orbitals brings, so the crystal may be unstable against one.", "The hull is built from a list of measured and predicted phases of these elements, in the same method. Most of those were relaxed by a learned potential and then loosely by DFT, which in a few left the potential's cell as it was.", "In our tests the cohesive energies of 22 transition metals missed by 0.4 eV per atom on average, and a compound carries its elements' errors in proportion.", "Our list of phases has no other structure of this formula, so none was compared.", "r²SCAN puts Cu's and Ag's filled d levels too high, so such a compound's gap is typically 0.8 to 1.5 eV too narrow, and can close."], "structure": {"cell": {"a": 5.828, "c": 6.917}, "sites": [["Ag", "4d", 0, 0.5, 0.25], ["Ba", "2a", 0, 0, 0], ["Si", "2b", 0, 0, 0.5], ["O", "8i", 0.1639, 0.1639, 0.3643]], "relaxed_in": "r²SCAN", "before_relaxation": {"source": "a calculated one from the Open Quantum Materials Database", "space_group": "I-42m", "cell": {"a": 5.847, "c": 6.965}, "sites": [["Ag", "4d", 0, 0.5, 0.25], ["Ba", "2a", 0, 0, 0], ["Si", "2b", 0, 0, 0.5], ["O", "8i", 0.1649, 0.1649, 0.3642]]}}, "values": {"formation_energy_eV_per_atom": -2.017, "energy_above_hull_meV_per_atom": 65, "cohesive_energy_eV_per_atom": 4.99, "band_gap_eV": 1.07, "gap_is_direct": false, "least_direct_gap_eV": 2.04, "density_g_per_cm3": 6.29, "volume_Å3_per_atom": 14.69, "magnetic_order": "none", "dimensions_of_bonding": 3, "is_polar": false, "nearest_neighbours_Å": {"Si–O": 1.65, "Ag–O": 2.32, "Ba–O": 2.86}, "neighbours": {"Ag": "4 O at 2.32 Å [AgO₄, with angles of 97 and 140°]", "Ba": "8 O (4 at 2.86 and 4 at 2.92 Å) [distorted BaO₈ triangular dodecahedron]", "Si": "4 O at 1.65 Å [SiO₄ tetrahedron]", "O": "1 Si at 1.65 Å, 2 Ag at 2.32 Å and 2 Ba at 2.86 and 2.92 Å"}, "shortest_distances_of_other_pairs_Å": {"Ag–Ba": 3.39, "Ag–Si": 3.39, "Ag–Ag": 3.46, "Ba–Si": 3.46}, "lowest_mixture_of_other_formulas": [{"formula": "BaSiO3", "space_group": "C2/c", "share_of_atoms": 0.625, "formation_energy_eV_per_atom": -3.243, "structure_is_from": "the Materials Project"}, {"formula": "Ag2O", "space_group": "Pn-3m", "share_of_atoms": 0.375, "formation_energy_eV_per_atom": -0.148, "structure_is_from": "the Materials Project"}], "energy_above_that_mixture_meV_per_atom": 65}, "notes_on_the_results": {"notes": ["Through its 4 O, Ag shares edges with 4 Ba, and corners with 4 Ag (Ag–O–Ag 125°) and 4 Si. Through its 8 O, Ba shares edges with 8 Ag and 2 Si, and corners with 8 Ba and 4 Si. Through its 4 O, Si shares edges with 2 Ba, and corners with 8 Ag and 4 Ba.", "The formation energy is relative to fcc Ag, bcc Ba, diamond Si and O₂ molecules.", "No lower state came from starting with parallel or opposed spins.", "The band gap is indirect, from the zone-boundary point k = (0, 0, 1) to Γ. The least direct gap lies at Γ. Here k is in the reciprocal axes of the conventional cell."]}, "run_times": {"relaxation_and_ground_state": ["The learned potential PET-MAD, first guess at the structure, which DFT may not use (8 atoms): 12 s on 4 vCPUs (Intel Xeon).", "r²SCAN single point, 4 runs (8 atoms): from 5 s (75 k-points, light settings) to 10 s (7×7×7 k-mesh) on 4 vCPUs (AMD EPYC), summing to 33 s.", "r²SCAN relaxation (8 atoms, 72 k-points, 5 steps): 9 s on 4 vCPUs (AMD EPYC).", "r²SCAN single point with band energies, 2 runs (8 atoms, 72 k-points): 6 s (bands at 6 k-points) and 11 s (bands at 62 k-points) on 4 vCPUs (AMD EPYC).", "Together these used 4.7 vCPU-minutes."]}}